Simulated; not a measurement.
{"formula": "TmAgSe2", "space_group": "P2_12_12_1", "property": "dielectric response", "method": {"name": "r²SCAN perturbation theory, at 0 K", "program": "our DFT code", "known_error": "In our tests against measurements, in r²SCAN, electronic permittivities over 5, in transition metals' compounds, were typically 16% too high (12 crystals), and static ones under 20 in those compounds were 13% off (10, mostly measured at room temperature), but no tested crystal had 4f in the core without being an oxide."}, "notes": ["The indices and the reflectance, at normal incidence, hold well below the gap and above the vibrations, and the polarisability is by Clausius and Mossotti's relation. A single permittivity is a mean over directions, and the single index and the reflectance follow from the mean electronic permittivity. The principal indices are listed lowest first, and the birefringence is their spread.", "Tensors have x along a and y in the plane of a and b, and a Born tensor is that of the atom at its site's listed position, with a row for each direction of the field. An element's sites are numbered in the structure's order.", "The listed frequencies are harmonic, at Γ and transverse, with each degenerate set given once. Stability away from Γ wasn't calculated.", "The static permittivity is for a cell that keeps its shape, so it leaves out any part from a piezoelectric strain.", "The remaining notes are on the crystal's structure and ground state.", "Tm is calculated as trivalent, with its 4f electrons held in the core, so their moment and levels are left out. Its PAW file is pslibrary's, regenerated with an added f projector that was set by agreement with VASP.", "Tm's empty 4f level may really lie below the conduction band, and narrow the gap.", "r²SCAN puts Cu's and Ag's filled d levels too high, so such a compound's gap is typically 0.6 to 1.1 eV too narrow, and can close."], "values": {"static_permittivity": 16.4, "electronic_permittivity": 7.65, "ionic_permittivity": 8.72, "refractive_index": 2.77, "principal_refractive_indices": [2.685, 2.796, 2.812], "birefringence": 0.127, "reflectance_below_the_gap": 0.22, "electronic_polarisability_Å3_per_formula_unit": 15.9, "static_permittivity_tensor": [[17.6, 0, 0], [0, 14.7, 0], [0, 0, 16.9]], "electronic_permittivity_tensor": [[7.21, 0, 0], [0, 7.91, 0], [0, 0, 7.82]], "born_charges_e": [{"site": "Ag", "mean": 1.18, "tensor": [[0.91, -0.07, -0.02], [-0.05, 1.28, 0.04], [-0.08, -0.08, 1.34]]}, {"site": "Tm", "mean": 4.09, "tensor": [[4.38, 0.3, 0.08], [-0.04, 3.77, 0.24], [-0.12, 0.27, 4.11]]}, {"site": "Se1", "mean": -2.65, "tensor": [[-2.63, 0.11, -0.07], [0.14, -2.67, 0.99], [-0.14, 0.99, -2.64]]}, {"site": "Se2", "mean": -2.61, "tensor": [[-2.65, 0.01, -0.27], [-0.01, -2.38, -0.09], [-0.2, -0.12, -2.81]]}], "infrared_active_frequencies_cm-1": [32, 40, 49, 50, 50, 59, 59, 72, 75, 75, 79, 88, 89, 98, 100, 123, 126, 127, 133, 136, 138, 146, 146, 149, 156, 157, 166, 169, 174, 175, 196, 198, 206], "permittivity_that_each_adds": [0.04, 0.04, 0.02, 0.01, 0.22, 0.0, 0.02, 0.0, 0.01, 0.07, 0.12, 0.04, 0.0, 0.24, 0.0, 0.01, 2.63, 1.96, 0.24, 0.25, 0.0, 0.57, 0.64, 0.99, 0.02, 0.01, 0.32, 0.04, 0.18, 0.0, 0.0, 0.02, 0.01], "other_optical_frequencies_cm-1": [27, 40, 46, 58, 73, 114, 123, 129, 145, 163, 173, 180], "highest_polar_longitudinal_frequency_cm-1": 208}, "structure": {"cell": {"a": 4.169, "b": 6.803, "c": 13.614}, "sites": [["Ag", "4a", 0.0122, 0.208, 0.3761], ["Tm", "4a", 0.2275, 0.7098, 0.3715], ["Se", "4a", 0.2271, 0.585, 0.7258], ["Se", "4a", 0.2324, 0.9846, 0.5276]], "relaxed_in": "r²SCAN", "starting_structure": "a calculated one from the Materials Project"}, "ground_state": {"method": "r²SCAN", "program": "our DFT code", "energy_above_hull_meV_per_atom": 5, "magnetic_order_without_4f_moments": "none"}, "notes_on_the_results": {"notes": ["Of the 8.72 that the ions add to the mean permittivity, 2.63 comes from the vibration at 126 cm⁻¹ (kinetic energy 55% Se and 43% Tm), 1.96 from that at 127 cm⁻¹ (66% Se and 29% Tm) and 0.99 from that at 149 cm⁻¹ (74% Se and 17% Tm). The lowest vibration that adds 0.1 or more is at 50 cm⁻¹ (73% Ag, 16% Tm and 10% Se), and adds 0.22. The polar vibrations' mean frequency, weighted by what each adds and taken over inverse squares, is 119 cm⁻¹. That leaves out those under 49 cm⁻¹, which together add only 0.08.", "The lowest optical vibration's kinetic energy is 78% Ag and 16% Se, and the highest one's 82% Se and 17% Tm.", "The remaining notes are on the crystal's structure and ground state.", "The crystal lies 5 meV per atom above another structure of this formula, one built by analogy with a form of TmAgTe₂, in space group P-42_1m."]}, "run_times": {"this_property": ["Our DFT code, r²SCAN DFPT Γ-point phonons, permittivity and Born charges with their ground state (16 atoms, 48 k-points, 960-point k-mesh for the field's response in a reduced basis): 4.7 min on one H100 GPU."]}}